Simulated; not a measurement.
{"formula": "TaNbS4", "space_group": "Pm", "property": "band gap", "method": {"name": "HSE06, without phonons or spin–orbit coupling", "program": "dft", "known_error": "In our one test on a magnet of a 4d or 5d metal HSE06's gap was about 2 eV wider than the measured one, and in 44 magnetic insulators of 3d metals it missed by 0.7 eV on average."}, "notes": ["Whether the gap is direct is judged in the zone of the magnetic cell, which is twice as large as the crystal's primitive cell and folds its bands.", "HSE06 with spin–orbit coupling isn't set up here for magnets.", "Spin–orbit coupling, which is left out, may change this gap.", "An atomic sphere holds only a third to three quarters of a 4d or 5d ion's spin.", "The remaining notes are on the crystal's structure and ground state.", "The ground state's two gaps alone don't show whether spin–orbit coupling has inverted the bands.", "r²SCAN+rVV10 can choose the wrong magnetic order, or give one to a crystal that really has none."], "caution": "Some of these results are doubtful; see the notes after them.", "structure": {"cell": {"a": 5.775, "b": 3.332, "c": 6.443, "beta": 107.42}, "sites": [["Ta", "1a", 0, 0, 0], ["Nb", "1b", 0.4964, 0.5, 0.0002], ["S", "1a", 0.2427, 0, 0.7455], ["S", "1a", 0.4131, 0, 0.2556], ["S", "1b", 0.7475, 0.5, 0.7483], ["S", "1b", 0.9161, 0.5, 0.2525]], "relaxed_in": "r²SCAN+rVV10", "starting_structure": "a calculated one from the Open Quantum Materials Database"}, "values": {"band_gap_eV": 0.52, "gap_type": "indirect", "least_direct_gap_eV": 0.63, "band_gap_with_spin_orbit_eV": null, "sizes_of_the_largest_moments_within_atomic_spheres_μB": {"Nb": 0.54, "Ta": 0.11}}, "ground_state": {"method": "r²SCAN+rVV10", "program": "dft", "energy_above_hull_meV_per_atom": 0, "band_gap_eV": 0.12, "band_gap_with_spin_orbit_eV": 0.08, "magnetic_order": "antiferromagnetic"}, "notes_on_the_results": {"notes": ["HSE06 can hold up moments and open a false gap in a compound of a 4d or 5d metal that is really a metal, as many ruthenates and molybdates are.", "The remaining notes are on the crystal's structure and ground state.", "The crystal's relaxation began in space group Amm2 with 6 atoms in the primitive cell, and didn't keep that symmetry.", "Calculated moments can open a gap as narrow as this crystal's in one that is really a metal, as r²SCAN's do in TaSe₂, though a real gap may also be wider."]}, "run_times": {"this_property": ["HSE06 single point with band energies, 2 runs (12 atoms, 30 k-points, spin-polarised): 40 s (bands at 5 k-points) and 49 s (bands at 13 k-points) on 16 vCPUs (AMD EPYC).", "PBEsol+U single point (12 atoms, 12 k-points, spin-polarised): 6 s on 4 vCPUs (AMD EPYC).", "HSE06 single point (12 atoms, 30 k-points, spin-polarised): 20 s on 16 vCPUs (AMD EPYC).", "Together these used 29 vCPU-minutes."]}}